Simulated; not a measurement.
{"formula": "HfZr2Se6", "space_group": "P-31m", "property": "orbital make-up of the electronic states", "method": {"name": "r²SCAN+rVV10, with Löwdin's projections of the states", "program": "our DFT code", "known_error": "In our tests on 61 crystals, our DFT code and VASP agreed within 0.05 eV on a centre and 1 point on a share nine times in ten, but another choice of orbitals often changes a share by 10 to 60% of itself, and typically moves a centre by 0.1 eV, or by 0.3 for an early metal's d and 0.7 for a metal's p."}, "notes": ["Our DFT code projects the states on free atoms' orbitals, made orthogonal by Löwdin's method, and our own script averages over energy, so counts and shares are approximate.", "A shell's centre is the mean energy of the middle 80% of its filled states, over all its element's atoms, and its marks are the means around their 10% and 90% points. Its count includes its share of the bonds, so a formally empty shell has one too.", "Energies are from the valence-band top, and states are counted down to −17 eV. A shell may have gaps between its marks, so its centre is a mean and needn't be a level. Weight in a distant band can pull a mark far out, and the centre too.", "The shares of the highest filled and the lowest empty state are means over any states that are degenerate with them. Those within 0.3 eV can differ, since a flatter band nearby can outweigh that state.", "The rest of the states lies in shells that aren't named, such as most elements' outer s, or in no orbital, as between the atoms. Most metals' empty p shells aren't projected on, so their neighbours' counts and shares take in part of that weight.", "These states are calculated without spin–orbit coupling, which would split Hf 5d and Se 4p.", "The remaining notes are on the crystal's structure and ground state.", "With spin–orbit coupling a gap in r²SCAN+rVV10 is usually too narrow, so it needn't be nearer the real one than the gap without."], "caution": "The crystal's structure or ground state is in some doubt; see the notes after the results.", "structure": {"cell": {"a": 6.54, "c": 6.192}, "sites": [["Hf", "1a", 0, 0, 0], ["Zr", "2c", "1/3", "2/3", 0], ["Se", "6k", 0.3306, 0, 0.2528]], "relaxed_in": "r²SCAN+rVV10", "starting_structure": "a calculated one from the Alexandria database"}, "values": {"filled_shells": {"Hf 5d": {"electrons_per_atom": 2.7, "centre_eV": null, "lower_mark_eV": null, "upper_mark_eV": -1.7}, "Zr 4d": {"electrons_per_atom": 2.7, "centre_eV": null, "lower_mark_eV": null, "upper_mark_eV": -1.6}, "Se 4p": {"electrons_per_atom": 4.5, "centre_eV": -2.56, "lower_mark_eV": -4.2, "upper_mark_eV": -1.0}}, "shares_within_0.3_eV_of_the_valence_band_top_percent": {"Se 4p": 94, "Zr 4d": 3, "Hf 5d": 1, "the rest": 2}, "shares_within_0.3_eV_of_the_conduction_band_bottom_percent": {"Zr 4d": 58, "Hf 5d": 19, "Se 4p": 17, "the rest": 6}, "shares_of_the_highest_filled_state_percent": {"Se 4p": 98, "the rest": 2}, "shares_of_the_lowest_empty_state_percent": {"Zr 4d": 60, "Hf 5d": 21, "Se 4p": 15, "the rest": 5}}, "ground_state": {"method": "r²SCAN+rVV10", "program": "our DFT code", "energy_above_hull_meV_per_atom": 0, "magnetic_order": "none"}, "notes_on_the_results": {"notes": ["Part of Hf 5d lies far down, among the s bands, which pull its lower mark down to −10.6 eV, and can pull its centre too, which comes out at −3.53 eV, so neither is given as a value.", "Part of Zr 4d lies far down, among the s bands, which pull its lower mark down to −9.2 eV, and can pull its centre too, which comes out at −3.17 eV, so neither is given as a value.", "The remaining notes are on the crystal's structure and ground state.", "At its size, the gap in r²SCAN+rVV10 is typically 20 to 40% too narrow, by our tests, and can be under half the real one."]}, "run_times": {"this_property": ["Our DFT code, r²SCAN+rVV10 single point with density of states (9 atoms, 5×5×5 k-mesh, 900-point k-mesh for the density of states): 18 s on 16 vCPUs (AMD EPYC)."]}}